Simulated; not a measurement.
{"formula": "Ca3Ni3Si2", "space_group": "Pnma", "property": "vacancy", "of": {"defect": "Ca vacancy", "site": ["Ca", "4c", 0.1437, 0.25, 0.4312], "charge": 0}, "method": {"name": "r²SCAN supercell, relaxed in a fixed cell", "program": "dft", "known_error": "In 25 pure metals the vacancy's energy was 0.3 eV from the measured one on average and up to 1.1 eV off; no alloy or metallic compound was checked, and of magnetic compounds only two oxides, whose O vacancies were 0.3 and 0.9 eV too high."}, "notes": ["Those differ slightly, which adds to the error of any difference between the runs, and can by itself fail a check.", "It is in a supercell of 96 atoms that repeats every 10.0 Å.", "In the compound the chemical potential of Ca is at most its element's, and wherever it is lower, the vacancy costs less by as much.", "An element's sites are numbered in the order in which the structure lists them."], "structure": {"cell": {"a": 9.207, "b": 3.921, "c": 18.062}, "sites": [["Ca", "4c", 0.1078, 0.25, 0.0703], ["Ca", "4c", 0.1241, 0.25, 0.6833], ["Ca", "4c", 0.1437, 0.25, 0.4312], ["Ni", "4c", 0.3057, 0.25, 0.8076], ["Ni", "4c", 0.3747, 0.25, 0.3142], ["Ni", "4c", 0.4437, 0.25, 0.6926], ["Si", "4c", 0.1251, 0.25, 0.2502], ["Si", "4c", 0.1246, 0.25, 0.8909]], "relaxed_in": "r²SCAN", "starting_structure": "a measured one from the Crystallography Open Database"}, "values": {"formation_energy_with_its_atom_put_in_its_element_eV": 2.25, "the_same_with_no_atom_moved_eV": 2.33, "element_as": "fcc Ca (space group Fm-3m)", "change_of_net_moment_muB": null}, "ground_state": {"method": "r²SCAN", "program": "dft", "energy_above_hull_meV_per_atom": 0, "magnetic_order": "none"}, "notes_on_the_results": {"notes": ["Of the sites that DFT relaxed, the cheapest is Ca3.", "Relaxing moves the nearest atoms: 3 Si by 0.01 Å inwards on average; 3 Ni by 0.03 Å outwards on average.", "It has no moment. A state with spin is lowest for the perfect supercell too, so its moment is unsure.", "Its cell has spin, and the perfect supercell too gains 0.33 eV by a weak, widely spread spin density, so it is set against that state. That gain is on the relaxation's coarser k-points, and either cell may have a lower pattern of spins, so it is rough. It doesn't show that the real crystal is magnetic. A learned potential (PET-OMat) gave DFT its first guesses, and found no other low minimum by pushing the atoms around this vacancy. Also relaxed: Ca1, 0.11 eV higher (its largest move is Ca's 0.13 Å); Ca2, 0.09 eV higher (its largest move is Ni's 0.17 Å). Part of that comparison is only on the relaxation's coarser k-points."]}, "run_times": {"this_property": ["The learned potential PET-OMat, relaxations of a supercell with a vacancy (95 atoms, 3 defect positions): 49 s on 16 vCPUs (Intel Xeon).", "r²SCAN relaxation in a fixed cell, 6 runs (12 k-points): from 1.9 min (96 atoms, 4 steps) to 24 min (95 atoms, spin-polarised, 5 steps) on 16 vCPUs, summing to 51 min.", "r²SCAN single point, 8 runs: from 70 s (32 atoms, 270 k-points) to 25 min (95 atoms, 12 k-points, spin-polarised) on 16 vCPUs, summing to 2.2 h.", "r²SCAN single point (32 atoms, 36 k-points): 60 s on 4 vCPUs (AMD EPYC).", "r²SCAN single point, 2 runs (95 atoms, 90 k-points, spin-polarised): 43 to 52 min each on 32 vCPUs (Intel Xeon).", "r²SCAN single point, with its SCF unconverged, 2 runs (95 atoms, 12 k-points, spin-polarised): 57 to 87 min each on 16 vCPUs.", "r²SCAN single point, with its SCF unconverged (95 atoms, 90 k-points, spin-polarised): 2.9 h on 32 vCPUs (AMD EPYC).", "r²SCAN single point, 2 runs (95 atoms, 12 k-points, spin-polarised): 70 min to 1.7 h each on 32 vCPUs (Intel Xeon).", "r²SCAN relaxation in a fixed cell, with its SCF unconverged (95 atoms, 12 k-points, spin-polarised, 1 step): 72 min on 16 vCPUs (AMD EPYC).", "r²SCAN relaxation in a fixed cell (95 atoms, 12 k-points, spin-polarised, 4 steps): 3.0 h on 32 vCPUs (Intel Xeon).", "r²SCAN single point, out of memory (95 atoms, 90 k-points, spin-polarised): 5 s on 32 vCPUs (AMD EPYC).", "r²SCAN single point, out of memory (95 atoms, 90 k-points, spin-polarised): 38 s on 16 vCPUs (AMD EPYC).", "r²SCAN single point (96 atoms, 12 k-points, spin-polarised): 13 min on 16 vCPUs (Intel Xeon).", "r²SCAN single point (96 atoms, 12 k-points): 2.0 min on 4 vCPUs (Intel Xeon).", "Together these used 440 vCPU-hours.", "Its runs, timed or not, include those on the perfect crystal, but not any shared ones behind its element's energy."]}}